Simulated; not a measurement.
{"formula": "Mg3Au4", "space_group": "R-3", "property": "relaxed structure and formation energy", "method": {"name": "r²SCAN", "program": "dft", "known_error": "On alloys and other crystals with few anions or none in our tests, it missed measured formation enthalpies by 0.05 eV per atom and volumes by 1.5% on average. Its competing phases and elements may have used any of our builds. Put on one zero, their energies agreed within 0.13 meV per atom in nine of ten, but about one magnetic run in fifty ended in another state."}, "notes": ["A learned potential took the relaxation's first steps, and DFT finished it. No distortion of lower symmetry was looked for, except any that an order of spins or orbitals brings, so the crystal may be unstable against one.", "The values with spin–orbit coupling rest on a further run, with no atom moved. All the others leave it out.", "The hull is built from a list of measured and predicted phases of these elements, in the same method. Most of those were relaxed by a learned potential and then loosely by DFT, which in a few left the potential's cell as it was.", "In our tests the cohesive energies of 22 transition metals missed by 0.4 eV per atom on average, and a compound carries its elements' errors in proportion.", "The states at the Fermi level are averaged over about 0.1 eV.", "A label such as Au1 counts that element's sites, in the structure's order.", "The formation energy is relative to hcp Mg and fcc Au."], "structure": {"cell": {"a": 12.304, "c": 5.618}, "sites": [["Mg", "18f", 0.0475, 0.2267, 0.1981], ["Au", "3a", 0, 0, 0], ["Au", "3b", 0, 0, 0.5], ["Au", "18f", 0.0521, 0.2565, 0.6894]], "relaxed_in": "r²SCAN", "before_relaxation": {"source": "a calculated one from the Open Quantum Materials Database", "space_group": "R-3", "cell": {"a": 12.348, "c": 5.656}, "sites": [["Mg", "18f", 0.0473, 0.2278, 0.1955], ["Au", "3a", 0, 0, 0], ["Au", "3b", 0, 0, 0.5], ["Au", "18f", 0.0516, 0.2547, 0.6868]]}}, "values": {"formation_energy_eV_per_atom": -0.546, "energy_above_hull_meV_per_atom": 9, "cohesive_energy_eV_per_atom": 3.23, "band_gap_eV": 0.0, "states_at_fermi_level_per_eV_per_atom": 0.27, "unenhanced_sommerfeld_coefficient_mJ_per_K2_per_mol_of_atoms": 0.63, "density_g_per_cm3": 11.64, "volume_Å3_per_atom": 17.54, "magnetic_order": "none", "formation_energy_with_spin_orbit_eV_per_atom": -0.551, "band_gap_with_spin_orbit_eV": 0.0, "states_at_fermi_level_with_spin_orbit_per_eV_per_atom": 0.27, "dimensions_of_bonding": 3, "is_polar": false, "nearest_neighbours_Å": {"Mg–Au": 2.75, "Au–Au": 2.81}, "neighbours": {"Mg": "9 Au at 2.75 to 3.06 Å and 1 Mg at 3.18 Å", "Au1": "6 Mg at 2.78 Å and 2 Au at 2.81 Å", "Au2": "8 Au (2 at 2.81 and 6 at 3.08 Å) and 6 Mg at 3.06 Å", "Au3": "7 Mg at 2.75 to 2.90 Å and 4 Au (1 at 2.97, 2 at 3.04 and 1 at 3.08 Å)"}, "lowest_mixture_of_other_formulas": [{"formula": "Mg2Au3", "space_group": "I4/mmm", "share_of_atoms": 0.714, "formation_energy_eV_per_atom": -0.533, "structure_is_from": "Alexandria"}, {"formula": "MgAu", "space_group": "Pm-3m", "share_of_atoms": 0.286, "formation_energy_eV_per_atom": -0.61, "structure_is_from": "the Materials Project"}], "energy_above_that_mixture_meV_per_atom": 9}, "notes_on_the_results": {"notes": ["Another structure of this formula, one built by analogy with a form of Au₄Cd₃, in space group I4/mmm, lies 1 meV per atom below the crystal, which counts as a tie, and has nearly the same volume.", "The relaxed crystal is itself among the listed phases, one built by analogy with a form of Ca₃Au₄.", "No lower state came from starting with parallel spins.", "Its electrons could fill whole bands, but these overlap the next by at least 1.24 eV."]}, "run_times": {"relaxation_and_ground_state": ["The learned potential PET-MAD, first guess at the structure, which DFT may not use (14 atoms): 15 s on 4 vCPUs (AMD EPYC).", "r²SCAN single point, 2 runs (14 atoms): 14 s (54 k-points, spin-polarised) and 14 s (135 k-points, light settings) on 4 vCPUs (AMD EPYC).", "r²SCAN single point, 3 runs (14 atoms): from 8 s (135 k-points, spin-polarised, light settings) to 12 s (432 k-points) on 16 vCPUs (AMD EPYC), summing to 29 s.", "r²SCAN relaxation (14 atoms, 175 k-points, 7 steps): 12 s on 16 vCPUs (AMD EPYC).", "r²SCAN single point with band energies (14 atoms, 200 k-points, bands at 178 k-points): 16 s on 16 vCPUs (AMD EPYC).", "r²SCAN single point with density of states (14 atoms, 80 k-points, 640-point k-mesh for the density of states): 12 s on 16 vCPUs (AMD EPYC).", "r²SCAN+SOC single point with density of states (14 atoms, 80 k-points, 640-point k-mesh for the density of states): 41 s on 16 vCPUs (AMD EPYC).", "Together these used 32 vCPU-minutes."]}}